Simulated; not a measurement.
{"film": "amorphous SrTiO₃", "guest": "Mo", "charge": "0", "method": "Plane-wave PAW DFT in our DFT code, at Γ, in fixed periodic cells with one added atom of the guest. Many starts were proposed by a learned potential, and r²SCAN found every structure here, with a cutoff of 330 eV, coarse grids and a held total spin. Energies are single points at those structures, with a free spin and the program's search for lower electronic states, in r²SCAN, r²SCAN+rVV10 and PBEsol at 570 eV, and in HSE06 and DD-PBE0 at 510 eV. (The cutoffs are smooth, and the program's warnings quote their upper ends, 10% higher.) Another method may prefer another site, spin or path than r²SCAN's. DD-PBE0 is PBE0 with 1/ε∞ of exact exchange, here 0.26. A full shell with a wide gap was tested for a magnetic state only in r²SCAN. There is no spin–orbit coupling, and no thermal or zero-point term. A cell's highest filled and lowest empty Kohn–Sham levels are given where they lie at the guest, shifted for its images, which can put them outside the gap.", "cells": "The film is modelled by 6 periodic cells, with no surface, which were chosen from 8 for a low energy and a wide gap. First the learned potential PET-MAD-S 1.6 quenched them from the melt at a median rate of about 60 K/ps, with springs to keep hot anions from pairing. r²SCAN, in an earlier build of our DFT code, then aged each by keeping whichever of over 100 local disturbances lowered it, and r²SCAN+rVV10 relaxed it to zero stress. This record uses 2 of them.", "check_against_measurements": "This film and charge haven't been checked. In the method's main check, which it missed, singly charged ions' barriers in SiO₂ and As₂Se₃ were about a quarter too low. Six looser comparisons were from 56% too low to 31% too high, and four disputed or doubtful measurements were missed by factors of 2 to 9.", "known_errors": "Cells' barriers scatter by a median 21% of their mean. A missed chain leaves a barrier too high, and a missed site too low. Searched twice as hard from another seed, 11 barriers under 2.8 eV moved by a mean of 7% (37% at worst). Higher ones are usually too high: 11 moved by a mean of 12% (39% at worst), mostly downwards. The RPA, at r²SCAN's structures, differed from 113 full shells' barriers by a mean of 4%, and VASP's r²SCAN from 14 barriers by 1%. In cells four times as large, 9 barriers at charge +1 moved by a mean of 1.4%, and 3 other saddles weren't found again. Real films have rarer and deeper traps, and other defects, than a few small cells do.", "film_alone": {"atoms_in_a_cell": {"O": 63, "Sr": 21, "Ti": 21}, "density_g_per_cm3": 4.22, "r²SCAN_permittivity_at_Γ_as_a_median_of_three_cells": {"static": 15.32, "optical": 3.8}, "gap_at_Γ_eV": {"r²SCAN": 3.57, "r²SCAN+rVV10": 3.56, "PBEsol": 3.17, "HSE06": 4.8, "DD-PBE0": 5.67}}, "definitions": "A cell's barrier is the highest top on the lowest chain of hops found that takes the guest from its lowest site to a site at least 10 Å away, and counts from the lowest site. The search, in r²SCAN, pulled the guest from the low sites in many directions, ran elastic bands between some of them, converged the saddles that mattered, and relaxed to both sides of each. The other methods were run only at the first site and r²SCAN's one or two highest tops, so they can miss their own highest. It's that atom's own barrier, with no field and no other defect. The charge is the whole cell's, and the barrier has no correction for its images. The film's strain energy is that of its atoms as they stand, with the guest taken away, over the untouched film. Its lasting change compares the last site with the first, each emptied and relaxed. Two of the film's atoms count as bonded up to 0.33 Å over their covalent radii's sum, unless both are Si, Ge, B or P and they share two or more N, O or C neighbours. A bond is listed as broken or made only if their distance also changes by over 0.5 Å, and a metal's contacts with metals, Si or Ge aren't listed.", "this_charge's_mean_energy_over_the_stablest_at_mid-gap_eV": {"r²SCAN": 3.47, "HSE06": 4.05}, "mean_barrier_eV": {"r²SCAN": 3.57, "r²SCAN+rVV10": 3.56, "PBEsol": 3.55, "HSE06": 3.62, "DD-PBE0": 3.62}, "methods_spread_percent_of_r²SCAN's": 2, "methods_agree_on_the_cells'_order": true, "rates": {"about": "log₁₀ of the rate a second of such a move, from each method's mean barrier, with an assumed prefactor of 10¹³ a second, no field, and the film and the charge unchanged. An error of 0.2 eV is 1.5 powers of ten at 400 °C.", "100 °C": {"r²SCAN": -35.2, "r²SCAN+rVV10": -35.1, "PBEsol": -34.9, "HSE06": -35.9, "DD-PBE0": -35.9, "r²SCAN's_slowest_and_fastest_cells": [-35.4, -34.9]}, "400 °C": {"r²SCAN": -13.7, "r²SCAN+rVV10": -13.7, "PBEsol": -13.6, "HSE06": -14.1, "DD-PBE0": -14.1, "r²SCAN's_slowest_and_fastest_cells": [-13.8, -13.5]}}, "by_cell": {"cell 1": {"search": "15 paths that a learned potential proposed, 629 pulls and 45 bands met 487 sites and 102 converged saddles, in 45,937 force calls, of which the last 6,232 gained little or nothing. It had gone on from a lower site that was found after it first ended.", "barrier_eV": {"r²SCAN": 3.59, "r²SCAN+rVV10": 3.58, "PBEsol": 3.64, "HSE06": 3.62, "DD-PBE0": 3.61}, "r²SCAN": {"lowest_site": {"film's_bonds_changed": {"broken": {"Ti–O": 5, "Sr–O": 5}, "made": {"Sr–O": 7, "Ti–O": 3}}, "neighbours_Å": "O 1.95, O 2.00, O 2.03, O 2.20, Ti 2.32, O 2.56", "guest's_Bader_charge_e": 1.13, "cell's_moment_μB": 0, "highest_filled_level": {"over_the_film's_valence_edge_eV": 2.2, "share_on_the_guest": 0.41}, "film's_strain_energy_eV": 7.81, "atoms_within_3.6_Å_of_the_guest_xyz": "O 1.53 -0.41 -1.15; O -1.15 1.01 1.29; O -1.47 -0.06 -1.40; O 1.28 0.00 1.79; Ti 0.16 -2.12 0.92; O 1.68 1.93 -0.08; Ti -1.41 -1.96 -1.42; Ti -1.55 -0.47 2.42; Ti 2.57 1.08 -1.80; O 1.93 -2.65 0.59; Ti 2.92 0.76 1.49; O -1.05 -3.22 -0.03; Ti 0.57 3.30 -0.56; O -0.64 -2.16 2.63; Sr -3.38 0.92 -0.04"}, "highest_top": {"distance_from_the_lowest_site_Å": 8.6, "film's_bonds_changed_since_then": {"broken": {"Ti–O": 6, "Sr–O": 20}, "made": {"Sr–O": 15, "Ti–O": 8}}, "neighbours_Å": "O 1.90, O 1.92, O 2.17", "guest's_Bader_charge_e": 0.78, "cell's_moment_μB": 0.0, "guest's_Hirshfeld_moment_μB": 0.12, "highest_filled_level": {"over_the_film's_valence_edge_eV": 2.87, "share_on_the_guest": 0.39}, "film's_strain_energy_eV": 6.25, "atoms_within_3.6_Å_of_the_guest_xyz": "O 0.34 -1.86 -0.17; O -0.88 1.30 1.12; O 0.40 1.82 -1.12; Ti -2.56 0.31 0.69; Ti 0.15 -2.48 1.70; Sr 1.89 2.34 0.90; O 3.10 0.08 0.69; Sr -1.56 -2.26 -1.77; O -3.25 -0.61 -0.87; O 0.51 -1.51 -3.03; Sr -0.80 0.15 3.46"}, "hops": [{"top_eV": 3.18, "neighbours_at_the_top_Å": "O 1.92, O 2.01, O 2.09, Ti 2.37, O 2.63, O 2.66", "next_site_eV": 1.8, "neighbours_there_Å": "O 1.90, O 2.03, O 2.11, O 2.13, Ti 2.23", "guest_moves_Å": 2.0, "film's_largest_move_Å": 2.6, "lesser_sites_passed": 12}, {"top_eV": 2.55, "neighbours_at_the_top_Å": "O 1.90, O 1.98, O 2.09, Ti 2.13", "next_site_eV": 0.25, "neighbours_there_Å": "O 1.90, O 1.90, O 1.91, Ti 2.36", "guest_moves_Å": 2.2, "film's_largest_move_Å": 1.2, "lesser_sites_passed": 1}, {"top_eV": 3.49, "neighbours_at_the_top_Å": "O 1.91, O 2.02, O 2.16, Sr 3.08", "next_site_eV": 1.55, "neighbours_there_Å": "O 1.96, O 1.98, O 2.04, O 2.23, Ti 2.50, Ti 3.26", "guest_moves_Å": 4.2, "film's_largest_move_Å": 1.4, "lesser_sites_passed": 5}, {"top_eV": 2.46, "top_is": "the highest point of a pull or a band, as no saddle converged", "neighbours_at_the_top_Å": "O 1.95, O 2.11, O 2.14, O 2.37, Ti 2.53, Ti 2.67", "next_site_eV": 1.75, "neighbours_there_Å": "O 1.95, O 2.09, O 2.11, O 2.13, Ti 2.60", "guest_moves_Å": 1.2, "film's_largest_move_Å": 1.3}, {"top_eV": 3.59, "neighbours_at_the_top_Å": "O 1.90, O 1.92, O 2.17", "next_site_eV": 2.21, "neighbours_there_Å": "O 1.84, O 1.85", "guest_moves_Å": 2.9, "film's_largest_move_Å": 1.3, "lesser_sites_passed": 3}, {"top_eV": 3.45, "top_is": "the highest point of a pull or a band, as no saddle converged", "neighbours_at_the_top_Å": "O 1.87, O 2.00, O 2.00, O 2.27, Ti 2.51", "next_site_eV": 2.81, "neighbours_there_Å": "O 1.82, O 1.91, O 2.01, Ti 2.39", "guest_moves_Å": 1.8, "film's_largest_move_Å": 1.8, "lesser_sites_passed": 5}], "film's_bonds_changed_at_the_end": {"broken": {"Sr–O": 16, "Ti–O": 7}, "made": {"Sr–O": 14, "Ti–O": 8}}, "lasting_change_in_the_film_eV": 0.36}}, "cell 2": {"search": "12 paths that a learned potential proposed, 259 pulls and 21 bands met 211 sites and 49 converged saddles, in 17,125 force calls, of which the last 5,343 gained little or nothing.", "barrier_eV": {"r²SCAN": 3.55, "r²SCAN+rVV10": 3.53, "PBEsol": 3.47, "HSE06": 3.63, "DD-PBE0": 3.63}, "r²SCAN": {"lowest_site": {"film's_bonds_changed": {"broken": {"Sr–O": 1, "Ti–O": 1}, "made": {"Sr–O": 1}}, "neighbours_Å": "O 1.98, O 2.09, O 2.09, O 2.13, O 2.19, Ti 2.48", "guest's_Bader_charge_e": 1.3, "cell's_moment_μB": 0, "highest_filled_level": {"over_the_film's_valence_edge_eV": 2.76, "share_on_the_guest": 0.37}, "film's_strain_energy_eV": 2.99, "atoms_within_3.6_Å_of_the_guest_xyz": "O -1.73 -0.95 -0.09; O 1.70 -0.28 1.19; O 0.77 -1.69 -0.97; O -0.40 1.56 1.40; O 0.81 1.29 -1.58; Ti -2.08 0.44 1.28; Ti 0.34 -0.74 2.50; Ti 1.05 -0.46 -2.46; O -2.79 1.57 -0.20; Sr -0.35 3.28 -0.23; O -1.61 -0.62 2.92; Sr -1.08 -3.29 0.19"}, "highest_top": {"distance_from_the_lowest_site_Å": 6.9, "film's_bonds_changed_since_then": {"broken": {"Sr–O": 6, "Ti–O": 4}, "made": {"Sr–O": 9, "Ti–O": 1}}, "neighbours_Å": "O 1.91, O 1.97, O 2.09, Ti 2.40, O 2.44, O 2.54", "guest's_Bader_charge_e": 1.18, "cell's_moment_μB": 0.0, "guest's_Hirshfeld_moment_μB": 0.47, "highest_filled_level": {"over_the_film's_valence_edge_eV": 3.3, "share_on_the_guest": 0.23}, "film's_strain_energy_eV": 8.32, "atoms_within_3.6_Å_of_the_guest_xyz": "O -1.77 0.06 0.71; O 1.56 0.85 0.84; O 1.04 0.46 -1.75; Ti -0.96 0.85 -2.02; O -1.45 -0.90 -1.75; O 0.72 -2.27 0.91; Ti -1.53 2.00 0.55; Sr 2.95 -0.68 -0.41; O -2.27 1.98 -1.26; Sr 1.43 2.97 -0.89; O -0.47 3.52 0.55"}, "hops": [{"top_eV": 1.66, "neighbours_at_the_top_Å": "O 1.92, O 2.07, O 2.20, O 2.23, Ti 2.51, O 2.69", "next_site_eV": 1.41, "neighbours_there_Å": "O 1.99, O 2.03, O 2.10, O 2.21, O 2.40, Ti 2.58", "guest_moves_Å": 0.7, "film's_largest_move_Å": 1.6}, {"top_eV": 1.89, "neighbours_at_the_top_Å": "O 1.92, O 1.98, O 2.06, O 2.34, Ti 2.81", "next_site_eV": 1.42, "neighbours_there_Å": "O 1.98, O 2.03, O 2.06, O 2.36, Ti 2.44, Sr 2.93", "guest_moves_Å": 1.7, "film's_largest_move_Å": 1.4, "lesser_sites_passed": 2}, {"top_eV": 3.11, "neighbours_at_the_top_Å": "O 1.87, O 1.87, O 1.98, Sr 2.95", "next_site_eV": 2.14, "neighbours_there_Å": "O 2.07, O 2.11, O 2.13, O 2.19, O 2.21, Ti 2.39, Sr 2.91, Sr 3.02", "guest_moves_Å": 2.4, "film's_largest_move_Å": 1.3}, {"top_eV": 2.78, "neighbours_at_the_top_Å": "O 1.99, O 2.03, O 2.07, O 2.17, Ti 2.31, Sr 3.10", "next_site_eV": 2.4, "neighbours_there_Å": "O 1.93, O 2.03, O 2.06, O 2.30, Ti 2.41", "guest_moves_Å": 1.2, "film's_largest_move_Å": 1.4, "lesser_sites_passed": 1}, {"top_eV": 3.55, "top_is": "the highest point of a pull or a band, as no saddle converged", "neighbours_at_the_top_Å": "O 1.91, O 1.97, O 2.09, Ti 2.40, O 2.44, O 2.54", "next_site_eV": 1.4, "neighbours_there_Å": "O 1.94, O 2.01, O 2.11, O 2.29, Ti 2.38, O 2.69", "guest_moves_Å": 2.5, "film's_largest_move_Å": 1.5, "lesser_sites_passed": 2}, {"top_eV": 2.65, "neighbours_at_the_top_Å": "O 1.89, O 2.10, O 2.23, Ti 2.44, O 2.61, Sr 3.07", "next_site_eV": 2.06, "neighbours_there_Å": "O 1.98, O 2.02, O 2.16, O 2.27, Ti 2.71", "guest_moves_Å": 2.6, "film's_largest_move_Å": 1.2, "lesser_sites_passed": 2}], "film's_bonds_changed_at_the_end": {"broken": {"Sr–O": 2, "Ti–O": 1}, "made": {"Sr–O": 2, "Ti–O": 1}}, "lasting_change_in_the_film_eV": 0.0}}}, "doubts": ["Some of these results are doubtful; see the notes after them."], "notes_on_the_results": {"doubts": ["At the lowest site in cell 1, the program questions the state or energy in HSE06 (unconfirmed_nonmagnetic_state).", "At the highest top in cell 1, the state in HSE06 and DD-PBE0 has a moment of about 2 μB, but the structure was found with 0.", "In the single step over the highest top in cell 1, one of the film's atoms moves 0.7 Å, and the guest only 0.3 Å. That may be what frees the guest, or a lower chain may avoid it.", "At the lowest site in cell 2, the state in HSE06 and DD-PBE0 has opposite spins on different atoms, but the structure was found without spin.", "At the highest top in cell 2, the state in r²SCAN, r²SCAN+rVV10, HSE06 and DD-PBE0 has opposite spins on different atoms, but the structure was found without spin.", "The highest top in cell 2 is the highest point of a pull or a band, as no saddle converged, so it's rough, and more often too high than too low."]}, "run_times": ["further relaxations at one charge, in r²SCAN at the searches' cutoff, in our DFT code, 2 runs (106 atoms): 121 to 198 s each on one H100.", "a stretch of the search for hops, in r²SCAN at the searches' cutoff, in our DFT code, 8 runs (106 atoms): 402 to 1,491 s each on one H100.", "searches for saddles and their ends with a learned potential, and not DFT, 6 runs (106 atoms): 321 to 952 s each on one shared H100.", "saddles from proposed paths, in r²SCAN at the searches' cutoff, in our DFT code, 3 runs (106 atoms): 204 to 430 s each on one H100.", "relaxations of the film with the guest taken out, in r²SCAN at the searches' cutoff, in our DFT code, 3 runs (105 atoms): 192 to 657 s each on 4 vCPUs (AMD EPYC 9755, Intel Xeon).", "single points in r²SCAN, with the search for lower states, in our DFT code, 8 runs (105 to 106 atoms): 188 to 4,251 s each on 8 vCPUs (AMD EPYC 9755, Intel Xeon).", "bands that could complete a lower chain, in r²SCAN at the searches' cutoff, in our DFT code, 3 runs (106 atoms): 80 to 92 s each on one H100.", "single points in r²SCAN, then r²SCAN+rVV10, then PBEsol, with the search for lower states, in our DFT code, 5 runs (106 atoms): 575 to 1,434 s each on 8 vCPUs (AMD EPYC 9755, Intel Xeon).", "single points in HSE06, then DD-PBE0, with the search for lower states, in our DFT code, 5 runs (106 atoms): 51 to 105 s each on one H100."]}